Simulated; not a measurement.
{"formula": "Sc4Cu2GaAl", "space_group": "R-3m", "property": "plasma frequency and Fermi velocity", "method": {"name": "r²SCAN", "program": "The DFT code and BoltzTraP2 26.3.1", "known_error": "In our tests on 28 metals, its plasma frequencies missed the measured ones by 13% in the median and were mostly too high, most of all in the magnets Fe and FeSn, at 1.7 and 2.6 times the measured."}, "notes": ["BoltzTraP2 interpolated the bands from 396 irreducible k-points. The sums over the Fermi surface are at 300 K, without spin–orbit coupling. The plasma frequency is Drude's, unscreened. All electrons are taken to have one mean free path λ, which isn't calculated. Correlations that make electrons heavier are left out."], "values": {"plasma_frequency_eV": 3.1, "rms_fermi_velocity_1e5_m_per_s": 3.41, "resistivity_times_mean_free_path_1e-16_ohm_m2": 18.6, "lowest_plasma_frequency_eV": 3.06, "highest_plasma_frequency_eV": 3.12, "resistivity_times_mean_free_path_along_best_axis_1e-16_ohm_m2": 18.4, "resistivity_times_mean_free_path_along_worst_axis_1e-16_ohm_m2": 18.8}, "structure": {"cell": {"a": 4.675, "c": 23.051}, "sites": [["Sc", "6c", 0, 0, 0.1226], ["Sc", "6c", 0, 0, 0.3735], ["Cu", "6c", 0, 0, 0.2418], ["Ga", "3a", 0, 0, 0], ["Al", "3b", 0, 0, 0.5]], "relaxed_in": "r²SCAN", "starting_structure": "a calculated one from the Alexandria database"}, "ground_state": {"method": "r²SCAN", "program": "dft", "energy_above_hull_meV_per_atom": 28, "magnetic_order": "none"}, "notes_on_the_results": {"notes": ["The plasma frequency is 3.12 eV in the ab plane and 3.06 along c, with a root mean square of 3.10. On their own k-mesh, these sums have 0.57 states per eV and atom at the Fermi level.", "The resistivity times λ is 18.4 × 10⁻¹⁶ Ω m² in the ab plane and 18.8 along c, with a harmonic mean of 18.6."]}, "run_times": {"this_property": ["r²SCAN single point with band energies, 2 runs (8 atoms, 338 k-points): 12 s (bands at 58 k-points) and 23 s (bands at 144 k-points) on 4 vCPUs (AMD EPYC).", "r²SCAN single point with band energies, 3 runs (8 atoms, 338 k-points): from 15 s (bands at 396 k-points) to 19 s (bands at 320 k-points) on 16 vCPUs, summing to 49 s.", "BoltzTraP2, band interpolation and Boltzmann transport, 3 runs (8 atoms, 6 bands): from 4 s (396 irreducible k-points) to 8 s (58 irreducible k-points) on 4 vCPUs (Intel Xeon), summing to 19 s.", "Together these used 17 vCPU-minutes."]}}